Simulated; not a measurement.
{"formula": "Zn3Ga4Al", "space_group": "R-3m", "property": "electric field gradients and quadrupole couplings", "method": {"name": "r²SCAN", "program": "dft", "known_error": "In our tests on 74 crystals, 83 quadrupole couplings of various elements lay typically 10% from the measured ones, and within 25% four times in five, though small ones can be far off."}, "notes": ["The gradients are for atoms at rest. Vzz is the tensor's principal value of largest size. A coupling is the size of eQVzz/h, for the isotope's tabulated quadrupole moment Q (Stone, IAEA, INDC(NDS)-0833, 2021). A site's number counts its element's sites in the structure's order."], "values": {"sites": {"Zn1": {"Vzz_1e21_V_per_m2": 3.21, "asymmetry": 0.0, "isotope": "67Zn", "quadrupole_coupling_size_MHz": 9.47, "highest_NQR_line_MHz": 2.84}, "Zn2": {"Vzz_1e21_V_per_m2": 3.56, "asymmetry": 0.0, "isotope": "67Zn", "quadrupole_coupling_size_MHz": 10.5, "highest_NQR_line_MHz": 3.15}, "Ga1": {"Vzz_1e21_V_per_m2": 6.75, "asymmetry": 0.0, "isotope": "69Ga", "quadrupole_coupling_size_MHz": 27.9, "highest_NQR_line_MHz": 13.9}, "Ga2": {"Vzz_1e21_V_per_m2": 5.69, "asymmetry": 0.0, "isotope": "69Ga", "quadrupole_coupling_size_MHz": 23.5, "highest_NQR_line_MHz": 11.8}, "Al": {"Vzz_1e21_V_per_m2": 1.68, "asymmetry": 0.0, "Vzz_axis": "along c", "isotope": "27Al", "quadrupole_coupling_size_MHz": 5.96, "highest_NQR_line_MHz": 1.79}}}, "structure": {"cell": {"a": 4.155, "c": 27.934}, "sites": [["Zn", "3a", 0, 0, 0], ["Zn", "6c", 0, 0, 0.2499], ["Ga", "6c", 0, 0, 0.1215], ["Ga", "6c", 0, 0, 0.3746], ["Al", "3b", 0, 0, 0.5]], "relaxed_in": "r²SCAN", "starting_structure": "a calculated one from the Alexandria database"}, "ground_state": {"method": "r²SCAN", "program": "dft", "energy_above_hull_meV_per_atom": 180, "magnetic_order": "none"}, "notes_on_the_results": {"notes": ["By Löwdin's projections, Al's p orbital along the axis of Vzz holds 0.59 electrons, and the two across it 0.67 each on average. These counts move charge from anions to cations, so they compare only between sites with like neighbours, and to about 0.03 electron. In our tests an imbalance of under 0.2 electron followed the gradient poorly.", "At Zn1, Zn2, Ga1 and Ga2, a coarser mesh of k-points may change the gradient by up to a quarter, or by 0.04 × 10²¹ V/m² where it is small."]}, "run_times": {"this_property": ["r²SCAN single point with electric field gradients (8 atoms, 3,267 k-points): 15 s on 16 vCPUs (AMD EPYC).", "r²SCAN single point with electric field gradients (8 atoms, 1,350 k-points): 27 s on 4 vCPUs (Intel Xeon).", "r²SCAN single point (8 atoms, 722 k-points): 16 s on 4 vCPUs (AMD EPYC).", "Together these used 6.9 vCPU-minutes."]}}